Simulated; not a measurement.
{"formula": "C18H32Cl2CoN12O4", "space_group": "P-1", "property": "effective masses", "method": {"name": "r²SCAN+rVV10 without spin–orbit coupling or phonons, as the bare bands' conductivity masses, averaged over each edge's carriers at 300 K", "program": "The DFT code and BoltzTraP2 26.3.1"}, "notes": ["A carrier's mass is the harmonic mean over directions.", "The distance to the next band is the least at one k-point, among the states within 0.1 eV of the edge.", "A density-of-states mass is that of one band with both spins which would hold as many carriers.", "The moments are held in their order, which a real crystal may have lost at 300 K. Another order, even of nearly the same energy, can halve or double a heavy mass.", "Values are capped at 50 mₑ. A heavier mass is only rough, and the interpolation's noise can make it far too light.", "Coordinates of k are in the reciprocal axes of the conventional cell.", "The remaining notes are on the crystal's structure and ground state.", "Without a U, the gap in r²SCAN+rVV10 of a compound with moments on an open d shell can be several times too narrow.", "r²SCAN+rVV10 can choose the wrong magnetic order, or give one to a crystal that really has none."], "caution": "Some of these results are doubtful; see the notes after them.", "structure": {"cell": {"a": 8.672, "b": 8.264, "c": 10.424, "alpha": 80.69, "beta": 85.55, "gamma": 64.52}, "sites": [["Co", "1a", 0, 0, 0], ["C", "2i", 0.0468, 0.458, 0.7695], ["C", "2i", 0.0838, 0.33, 0.8777], ["C", "2i", 0.1299, 0.6712, 0.2146], ["C", "2i", 0.2021, 0.0728, 0.1964], ["C", "2i", 0.2354, 0.9282, 0.754], ["C", "2i", 0.2726, 0.6701, 0.8647], ["C", "2i", 0.3852, 0.8638, 0.0929], ["C", "2i", 0.3855, 0.6339, 0.7624], ["C", "2i", 0.47, 0.8736, 0.1947], ["O", "2i", 0.015, 0.819, 0.5371], ["O", "2i", 0.3438, 0.6219, 0.4494], ["N", "2i", 0.027, 0.7509, 0.1135], ["N", "2i", 0.0887, 0.5452, 0.2874], ["N", "2i", 0.179, 0.8545, 0.8586], ["N", "2i", 0.2169, 0.9882, 0.0954], ["N", "2i", 0.352, 1.0072, 0.2587], ["N", "2i", 0.3594, 0.7993, 0.6936], ["H", "2i", 0.0894, 0.1909, 0.4825], ["H", "2i", 0.087, 0.1808, 0.2254], ["H", "2i", 0.1055, 0.5457, 0.7271], ["H", "2i", 0.154, 0.4603, 0.3673], ["H", "2i", -0.0224, 0.928, 0.5764], ["H", "2i", 0.1825, 0.2885, 0.9486], ["H", "2i", 0.2318, 0.7011, 0.2401], ["H", "2i", 0.1925, 0.0707, 0.7197], ["H", "2i", 0.2294, 0.6886, 0.4828], ["H", "2i", 0.2519, 0.5777, 0.9421], ["H", "2i", 0.3711, 0.0491, 0.3407], ["H", "2i", 0.3783, 0.4986, 0.4921], ["H", "2i", 0.4007, 0.2013, 0.7714], ["H", "2i", 0.4326, 0.7755, 0.0194], ["H", "2i", 0.4252, 0.8194, 0.612], ["H", "2i", 0.4776, 0.5095, 0.7311], ["Cl", "2i", 0.315, 0.2213, 0.5056]], "relaxed_in": "r²SCAN+rVV10", "starting_structure": "a measured one from the Crystallography Open Database"}, "values": {"electron_mass_mₑ": "over 50", "electron_masses_by_direction_mₑ": {"at 11° from [110]": "over 50", "at 12° from [1−10]": "over 50", "at 8° from the normal to the ab plane": "over 50"}, "electron_density_of_states_mass_mₑ": 14, "effective_density_of_conduction_states_at_300_K_per_cm3": 1.3e+21, "conduction_bottom_at": "zone-boundary point k = (0.5, 0.5, 0)", "distance_to_the_next_conduction_band_of_its_spin_eV": 1.38, "distance_to_the_conduction_bottom_of_the_other_spin_eV": 1.38, "hole_mass_mₑ": "over 50", "hole_masses_by_direction_mₑ": {"at 12° from the normal to the ac plane": "over 50", "at 9° from a": "over 50", "normal to the ab plane": "over 50"}, "hole_density_of_states_mass_mₑ": 13, "effective_density_of_valence_states_at_300_K_per_cm3": 1.2e+21, "valence_top_at": "zone-boundary point k = (0, 0.5, 0.5)", "distance_to_the_next_valence_band_of_its_spin_eV": 0.06, "distance_to_the_valence_top_of_the_other_spin_eV": 0.42}, "ground_state": {"method": "r²SCAN+rVV10", "program": "dft", "energy_above_hull_meV_per_atom": 159, "magnetic_order": "ferromagnetic", "kind_of_order_is_decided_in_this_method": false}, "notes_on_the_results": {"notes": ["The conduction band comes within 0.02 eV of its bottom at the zone-boundary point k = (0, 0.5, 0) too.", "Electrons, whose edge lies at the zone-boundary point k = (0.5, 0.5, 0): 1000 mₑ at 11° from [110], 2000 at 12° from [1−10] and 3300 at 8° from the normal to the ab plane, with a harmonic mean of 1700. Their band comes within 0.02 eV of that edge at the zone-boundary point k = (0, 0.5, 0), where the gap counts as direct. Their density-of-states mass, that of one band with both spins which would hold as many carriers as all their valleys do, is 13.7 mₑ. At the edge's own wavevector, the next band of its spin lies 1.76 eV higher. Among the states within 0.1 eV of the edge, that vertical distance falls to about 1.38 eV. The other spin's edge lies about 1.38 eV higher.", "The valence band comes within 0.02 eV of its top at the zone-boundary point k = (0, 0.5, 0) too.", "Holes, whose edge lies at the zone-boundary point k = (0, 0.5, 0.5): 340 mₑ at 12° from the normal to the ac plane, 610 at 9° from a and 8500 normal to the ab plane, with a harmonic mean of 640. Their band comes within 0.02 eV of that edge at the zone-boundary point k = (0, 0.5, 0), where the gap counts as direct. Their density-of-states mass, that of one band with both spins which would hold as many carriers as all their valleys do, is 12.9 mₑ. At the edge's own wavevector, the next band of its spin lies 0.08 eV lower. Among the states within 0.1 eV of the edge, that vertical distance falls to about 0.06 eV. The other spin's edge lies about 0.42 eV lower.", "The gap of these bands, 1.75 eV, is well under HSE06's, 4.60, but HSE06 can overstate the gaps of such compounds, so either may be the nearer.", "The remaining notes are on the crystal's structure and ground state.", "The crystal's relaxation moved far from the starting structure.", "Its volume ends 7% smaller and its cell's b ends 9% shorter than in the measured structure from which it began. The calculation leaves out thermal and zero-point expansion.", "The magnetic order is undecided, since the lowest states are too close to rank with confidence. The spins lie 8.3 Å or more apart and hardly couple, so they would be paramagnetic at all but the lowest temperatures.", "With one of its ions in another spin state, the crystal lies about as low, and the real one may be in that state."], "on_the_method": {"known_error": "We have no test on magnets or on crystals of molecules or on bands as narrow as its electrons' and holes', whose masses depend strongly on the functional, and whose real carriers often hop as small polarons."}}, "run_times": {"this_property": ["r²SCAN+rVV10 single point with band energies, 4 runs (69 atoms, 60 k-points, spin-polarised): from 33 s (bands at 42 k-points) to 4.3 min (bands at 320 k-points) on 16 vCPUs, summing to 6.9 min.", "BoltzTraP2, band interpolation and Boltzmann transport (69 atoms, 4 bands, 42 irreducible k-points): 3 s on 4 vCPUs (AMD EPYC).", "Together these used 1.8 vCPU-hours."]}}